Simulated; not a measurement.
{"formula": "Ba2Mg3Ag2", "space_group": "C2/m", "property": "relaxed structure and formation energy", "method": {"name": "r²SCAN", "program": "dft", "known_error": "On alloys and other crystals with few anions or none in our tests, it missed measured formation enthalpies by 0.05 eV per atom and volumes by 1.5% on average. Its competing phases and elements may have used any of our builds. Put on one zero, their energies agreed within 0.13 meV per atom in nine of ten, but about one magnetic run in fifty ended in another state."}, "notes": ["A learned potential took the relaxation's first steps, and DFT finished it. No distortion of lower symmetry was looked for, except any that an order of spins or orbitals brings, so the crystal may be unstable against one.", "The hull is built from a list of measured and predicted phases of these elements, in the same method. Most of those were relaxed by a learned potential and then loosely by DFT, which in a few left the potential's cell as it was.", "In our tests the cohesive energies of 22 transition metals missed by 0.4 eV per atom on average, and a compound carries its elements' errors in proportion.", "The states at the Fermi level are averaged over about 0.1 eV.", "A label such as Mg1 counts that element's sites, in the structure's order.", "The formation energy is relative to bcc Ba, hcp Mg and fcc Ag.", "Our list of phases has no other structure of this formula, so none was compared."], "caution": "Some of these results are doubtful; see the notes after them.", "structure": {"cell": {"a": 12.195, "b": 4.619, "c": 8.512, "beta": 118.73}, "sites": [["Ba", "4i", 0.3634, 0, 0.2296], ["Mg", "2a", 0, 0, 0], ["Mg", "4i", 0.1487, 0, 0.4284], ["Ag", "4i", 0.3663, 0, 0.7896]], "relaxed_in": "r²SCAN", "before_relaxation": {"source": "a calculated one from the Alexandria database", "space_group": "C2/m", "cell": {"a": 12.148, "b": 4.658, "c": 8.507, "beta": 118.04}, "sites": [["Ba", "4i", 0.3631, 0, 0.231], ["Mg", "2a", 0, 0, 0], ["Mg", "4i", 0.1454, 0, 0.4295], ["Ag", "4i", 0.3641, 0, 0.7888]]}}, "values": {"formation_energy_eV_per_atom": -0.183, "energy_above_hull_meV_per_atom": 18, "cohesive_energy_eV_per_atom": 2.32, "band_gap_eV": 0.0, "states_at_fermi_level_per_eV_per_atom": 0.64, "unenhanced_sommerfeld_coefficient_mJ_per_K2_per_mol_of_atoms": 1.5, "density_g_per_cm3": 4.45, "volume_Å3_per_atom": 30.04, "magnetic_order": "ferromagnetic", "kind_of_order_is_decided_in_this_method": false, "net_moment_μB_per_formula_unit": 0.34, "dimensions_of_bonding": 3, "is_polar": false, "nearest_neighbours_Å": {"Mg–Ag": 2.9, "Ba–Ag": 3.38}, "neighbours": {"Ba": "4 Ag (1 at 3.38, 2 at 3.57 and 1 at 3.76 Å), 8 Mg at 3.74 to 3.89 Å and 3 Ba (1 at 4.19 and 2 at 4.23 Å)", "Mg1": "4 Ag at 2.90 Å, 2 Mg at 3.20 Å and 6 Ba (4 at 3.88 and 2 at 3.89 Å) [icosahedron]", "Mg2": "3 Ag (2 at 2.91 and 1 at 2.94 Å), 3 Mg (2 at 3.17 and 1 at 3.20 Å) and 5 Ba (1 at 3.74, 2 at 3.77 and 2 at 3.83 Å)", "Ag": "5 Mg (2 at 2.90, 2 at 2.91 and 1 at 2.94 Å), 4 Ba (1 at 3.38, 2 at 3.57 and 1 at 3.76 Å) and 1 Ag at 3.50 Å"}, "lowest_mixture_of_other_formulas": [{"formula": "BaMg2Ag", "space_group": "Cmcm", "share_of_atoms": 0.857, "formation_energy_eV_per_atom": -0.19, "structure_is_from": "Alexandria"}, {"formula": "BaAg", "space_group": "Pnma", "share_of_atoms": 0.143, "formation_energy_eV_per_atom": -0.267, "structure_is_from": "the Materials Project"}], "energy_above_that_mixture_meV_per_atom": 18}, "notes_on_the_results": {"notes": ["The relaxed crystal is itself among the listed phases, one from Alexandria.", "The magnetic order is undecided, since the lowest states are too close to rank with confidence. DFT often gives a metal weak moments that the real one lacks, so this one's may not be real."]}, "run_times": {"relaxation_and_ground_state": ["The learned potential PET-MAD, first guess at the structure, which DFT may not use (7 atoms): 16 s on 4 vCPUs (AMD EPYC).", "r²SCAN single point, 6 runs (7 atoms): from 10 s (180 k-points, light settings) to 36 s (180 k-points, spin-polarised, light settings) on 4 vCPUs (AMD EPYC), summing to 2.3 min.", "r²SCAN single point, 6 runs: from 9 s (7 atoms, 450 k-points) to 35 s (14 atoms, 96 k-points, spin-polarised, light settings) on 16 vCPUs (AMD EPYC), summing to 2.3 min.", "r²SCAN relaxation (7 atoms, 192 k-points, spin-polarised, 5 steps): 23 s on 16 vCPUs (AMD EPYC).", "r²SCAN single point with band energies (7 atoms, 450 k-points, bands at 264 k-points, spin-polarised): 33 s on 16 vCPUs (AMD EPYC).", "Together these used 62 vCPU-minutes."]}}